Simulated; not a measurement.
{"formula": "UPo3", "space_group": "P2_1/m", "property": "band gap", "method": {"name": "HSE06, without phonons or spin–orbit coupling", "program": "dft", "known_error": "We have no test on such magnets, and in our tests on four magnetic dioxides of actinides HSE06 missed the measured gap by 0.3 eV on average."}, "notes": ["Whether the gap is direct is judged in the zone of the magnetic cell, which is twice as large as the crystal's primitive cell and folds its bands.", "Spin–orbit coupling, which is left out, may narrow or close this gap.", "In our tests on 27 insulators with polonium, it took 0.7 eV off the gap in the median, and up to 1.5.", "HSE06 with spin–orbit coupling isn't set up here for magnets.", "The remaining notes are on the crystal's structure and ground state.", "One compound that might be among its lowest competing phases, U₁₁Po₂₀ (structure by analogy, space group P4, with 31 atoms in its primitive cell), went uncalculated, so the energy above the hull may be too low.", "Nearly all the compounds of Po from which the hull is built are copies of like elements' compounds, so a missing competing phase is likelier than usual.", "A partly filled 5f shell has several states in r²SCAN, and a calculation can end in one that is up to 0.1 eV per atom above the lowest, with another gap and another ranking of the magnetic orders. In our tests, r²SCAN's volumes for metals with moments on uranium ran from 4% too small to 7% too large.", "r²SCAN+rVV10 can choose the wrong magnetic order, or give one to a crystal that really has none."], "caution": "The crystal's structure or ground state is in some doubt; see the notes after the results.", "values": {"band_gap_eV": 0.41, "gap_type": "direct", "least_direct_gap_eV": 0.41, "band_gap_with_spin_orbit_eV": null}, "structure": {"cell": {"a": 6.386, "b": 4.319, "c": 10.656, "beta": 98.09}, "sites": [["U", "2e", 0.2193, 0.25, 0.3434], ["Po", "2e", 0.0607, 0.25, 0.8291], ["Po", "2e", 0.6049, 0.25, 0.8445], ["Po", "2e", 0.7352, 0.25, 0.4316]], "relaxed_in": "r²SCAN+rVV10", "starting_structure": "a guess, made by putting other elements into another crystal's structure, with its cell estimated from like compounds, by learned potentials and a fit to DFT's volumes"}, "ground_state": {"method": "r²SCAN+rVV10", "program": "dft", "energy_above_hull_meV_per_atom": 80, "band_gap_eV": 0.08, "band_gap_with_spin_orbit_eV": 0.0, "magnetic_order": "antiferromagnetic"}, "notes_on_the_results": {"notes": ["The remaining notes are on the crystal's structure and ground state.", "The crystal lies 80 meV per atom above another structure of this formula, one built by analogy with a form of UTe₃, in space group Cmcm.", "The ground state's moments on uranium are the spins alone, without the orbital moments that spin–orbit coupling brings. The real moments on uranium, and their order, may be quite different, and in many such metals they vanish."]}, "run_times": {"this_property": ["HSE06 single point with band energies, 3 runs (16 atoms, 12 k-points, spin-polarised): from 42 min (bands at 8 k-points) to 72 min (bands at 5 k-points) on 32 vCPUs (Intel Xeon), summing to 3.0 h.", "PBEsol+U single point, 2 runs (16 atoms, 6 k-points, spin-polarised): 6.0 to 12 min each on 4 vCPUs (Intel Xeon).", "PBEsol+U search for the lowest filling of the orbitals (16 atoms, 6 k-points, spin-polarised, light settings): 11 min on 4 vCPUs (Intel Xeon).", "Together these used 98 vCPU-hours."]}}